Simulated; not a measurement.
{"formula": "La2IrPt4Ga3", "space_group": "P-4m2", "property": "orbital make-up of the electronic states", "method": {"name": "r²SCAN, with Löwdin's projections of the states", "program": "our DFT code", "known_error": "In our tests on 61 crystals, our DFT code and VASP agreed within 0.05 eV on a centre and 1 point on a share nine times in ten, but another choice of orbitals often changes a share by 10 to 60% of itself, and typically moves a centre by 0.1 eV, or by 0.3 for an early metal's d and 0.7 for a metal's p."}, "notes": ["Our DFT code projects the states on free atoms' orbitals, made orthogonal by Löwdin's method, and our own script averages over energy, so counts and shares are approximate.", "A shell's centre is the mean energy of the middle 80% of its filled states, over all its element's atoms, and its marks are the means around their 10% and 90% points. Its count includes its share of the bonds, so a formally empty shell has one too.", "Energies are from the Fermi level, and states are counted down to −12 eV, or −17 for La 5d, Ga 4s and Ga 4p. A shell may have gaps between its marks, so its centre is a mean and needn't be a level. Weight in a distant band can pull a mark far out, and the centre too.", "Densities of states are of both spins, and are converged to about 5%, except beside narrow peaks and in dips. Those at the Fermi level are averaged over about 0.1 eV, so beside a steep edge they take in its tail.", "The rest of the states lies in shells that aren't named, such as most elements' outer s, or in no orbital, as between the atoms. Most metals' empty p shells aren't projected on, so their neighbours' counts and shares take in part of that weight.", "The d shell of La is wide enough to take in part of the neighbours' states, so its weight in the filled states and at the Fermi level can be too high.", "The f shell of La is empty in the free atom, so its count is mixed in from other states, and its weight in the filled states and at the Fermi level depends much on the projection.", "These states are calculated without spin–orbit coupling, which would split Ir 5d and Pt 5d."], "values": {"filled_shells": {"La 5d": {"electrons_per_atom": 2.0, "centre_eV": -2.98, "lower_mark_eV": -6.9, "upper_mark_eV": -0.4}, "La 4f": {"electrons_per_atom": 0.2, "centre_eV": -2.22, "lower_mark_eV": -4.9, "upper_mark_eV": -0.2}, "Ir 5d": {"electrons_per_atom": 8.1, "centre_eV": -2.48, "lower_mark_eV": -4.9, "upper_mark_eV": -0.5}, "Pt 5d": {"electrons_per_atom": 8.9, "centre_eV": -3.79, "lower_mark_eV": -5.4, "upper_mark_eV": -1.9}, "Ga 4s": {"electrons_per_atom": 1.2, "centre_eV": -7.08, "lower_mark_eV": -8.9, "upper_mark_eV": -1.7}, "Ga 4p": {"electrons_per_atom": 2.1, "centre_eV": -3.53, "lower_mark_eV": -6.2, "upper_mark_eV": -0.7}}, "states_at_the_fermi_level_per_eV_per_atom": 0.71, "mean_states_per_eV_per_atom_in_ranges_from_the_fermi_level": {"−1.5 to 0 eV": 0.66, "−0.3 to 0 eV": 0.63, "0 to 0.3 eV": 0.64, "0 to 1.5 eV": 0.6}, "shares_at_the_fermi_level_percent": {"Ir 5d": 25, "Pt 5d": 21, "La 5d": 20, "Ga 4p": 17, "Ga 4s": 5, "La 4f": 3, "the rest": 8}, "states_at_the_fermi_level_per_eV_per_atom_of_its_element": {"La 5d": 0.71, "La 4f": 0.1, "Ir 5d": 1.8, "Pt 5d": 0.37, "Ga 4s": 0.13, "Ga 4p": 0.39}}, "structure": {"cell": {"a": 4.175, "c": 11.069}, "sites": [["La", "2g", 0, 0.5, 0.2425], ["Ir", "1a", 0, 0, 0], ["Pt", "1c", 0.5, 0.5, 0.5], ["Pt", "1d", 0, 0, 0.5], ["Pt", "2g", 0, 0.5, 0.8535], ["Ga", "1b", 0.5, 0.5, 0], ["Ga", "2g", 0, 0.5, 0.6292]], "relaxed_in": "r²SCAN", "starting_structure": "a calculated one from the Alexandria database"}, "ground_state": {"method": "r²SCAN", "program": "our DFT code", "energy_above_hull_meV_per_atom": 113, "magnetic_order": "none"}, "notes_on_the_results": {"notes": ["Within 1.5 eV of the Fermi level the density of states, per eV and atom and averaged over about 0.1 eV, is highest (1.08) at −1.25 eV. It stays above half of that from −1.63 to −0.63 eV, which reaches beyond those 1.5 eV. Within 1.5 eV of the Fermi level it is lowest (0.42) at −0.45 eV."]}, "run_times": {"this_property": ["Our DFT code, r²SCAN single point with density of states (10 atoms, 324 k-points, 1,536-point k-mesh for the density of states): 32 s on 16 vCPUs (AMD EPYC)."]}}